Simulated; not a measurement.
{"subject": "Diffusion of one H adatom on bare ZrN(100)", "series": ["Adatoms on bare ZrN(100), in which the adatom changes", "H adatoms on bare faces of compounds and semiconductors, in which the substrate changes"], "substrate": "The cell has Zr₃₆N₃₆ and one adatom, in 9.71 × 9.71 Å at 90°, and is 22.4 Å high. The slab was cut from the bulk crystal, with 4 atomic layers. The lowest 2 are held at the bulk's places. Its lattice constants are r²SCAN+rVV10's. The clean slab was relaxed in each semilocal method, also from one random shake, which found nothing lower by over 0.02 eV.", "method": {"r²SCAN+rVV10": "Plane-wave PAW in the DFT code, with a cutoff of 510 eV (the middle of a smooth one), 3 × 3 k-points centred on Γ, Gaussian smearing of 0.15 eV extrapolated to zero, and a dipole correction. Sites and saddles were run without spin, unless a test of each found a lower magnetic state. Each site and saddle is converged to 0.03 eV/Å on DFT's own forces, and each saddle's DFT curvature along its path is negative or nearly zero, unless a doubt says otherwise. Forces had an SCF tolerance of 1e-6 eV an atom, which is looser than the default. Each energy had the default, and the program's search for lower electronic states.", "rev-vdW-DF2": "Converged in the same way in the same cell, with a cutoff of 510 eV. Its points began at r²SCAN+rVV10's, and it had no search of its own for other sites or paths.", "RPBE": "Converged in the same way in the same cell, with a cutoff of 510 eV. Its points began at r²SCAN+rVV10's, and it had no search of its own for other sites or paths.", "search": "The learned potential PET-MAD-S v1.6.0, corrected to this case's 10 r²SCAN+rVV10 points, proposed the structures. From 6 unlike places it found 3 sites and traced 2 paths between sites. Exchange with the surface's atoms isn't covered. Every energy here is DFT's, but which sites a saddle joins, and the stability of each point in other directions, rest on that corrected potential.", "left_out": "The energies have no zero-point or thermal part, and no spin–orbit coupling. The cell is neutral, and the surface has no defects but those named."}, "known_errors": ["Against 87 measured barriers on flat faces, mostly of metals, r²SCAN+rVV10's median error is 26% (0.08 eV), more often too high than too low, which misses our mark of 20%. Between cases that share an adatom or a substrate and differ by over 0.1 eV, it has the right order in 169 of 186 pairs, with a mean error of 47% of the mean difference. The measurements have errors too, and those of different laboratories sometimes differ severalfold. Only 9 of them aren't on metals (Ge(001), Si(001), TiO2(110), graphene), and there the median error is 31% (0.09 eV), or 26% in PBEsol.", "Against 26 measured adsorption energies of metal atoms, nearly all on metals, r²SCAN+rVV10's median error is 26% (0.53 eV; always guessing the measured median gives 15%), and it binds too strongly in 21. That misses our mark of 10%.", "A harder search from other starts, begun on another potential, was made for 19 random cases of this sort (4 slower ones, on the less symmetric faces above all, had not ended, and may do worse). It changed 1 of 18 barriers by over 0.03 eV (+0.12 eV), and 3 more had a value in only one of the searches. Rearranged structures are only met by chance, and it met one over 0.1 eV below the usual search's lowest in 4 of those cases. In one its lowest site was 0.1 eV (3%) lower.", "Thicker or wider slabs of this sort weren't tried with an adatom."], "meanings": "An adsorption energy is from the clean slab and the free atom, and is negative where the atom binds. A barrier for hopping is the highest saddle on the lowest route that was found from the adatom's lowest site to a copy of it, less that site's energy. A structure counts as rearranged, and not as a site, if an atom of the slab has left its place, or if the adatom lies over 2 Å below where it would touch the slab from above (by covalent radii).", "doubts": ["Some of these results are doubtful; see the notes after them."], "energies_eV": {"barrier for hopping, in the easiest direction": {"r²SCAN+rVV10": 0.303, "rev-vdW-DF2": 0.254, "RPBE": 0.332}, "adsorption energy": {"r²SCAN+rVV10": -2.678, "rev-vdW-DF2": -2.566, "RPBE": -2.406}}, "agreement_between_methods": ["The barrier for hopping spans 0.078 eV among these 3 methods, or 26% of their mean size.", "The adsorption energy spans 0.272 eV among these 3 methods, or 11% of their mean size.", "They agree on the sign of each energy that more than one of them gives."], "rates_per_second": {"about": "At 25, 100, 250 and 400 °C, for crossing one copy of that saddle from the site that its barrier counts from, by transition-state theory with no tunnelling or recrossing. Every method takes r²SCAN+rVV10's prefactors, which treat the adatom alone, on a held slab, as a quantum harmonic oscillator. The prefactors haven't been checked against measurements, and an error of 0.1 eV in a barrier changes a rate 49-fold at 25 °C and 5.6-fold at 400 °C.", "hopping, in the easiest direction": {"prefactor": "1.5e13, 1.3e13, 1.1e13, 1.0e13 (from vibrations of 12.2, 12.2 and 43.0 THz at the site, and 23.9 and 29.2 THz across the saddle)", "r²SCAN+rVV10": "1.1e8, 1.1e9, 1.4e10, 5.6e10", "rev-vdW-DF2": "7.6e8, 4.8e9, 4.0e10, 1.3e11", "RPBE": "3.6e7, 4.3e8, 7.1e9, 3.4e10", "fastest_over_slowest": "21, 11, 5.6, 3.8"}}, "routes_in_r²SCAN+rVV10": {"barrier for hopping, in the easiest direction": "Routes of this height span the whole plane. On the corrected potential one of them has 1 move, of 3.2 Å, and advances by (0.0, 3.2) Å."}, "sites_and_saddles_in_r²SCAN+rVV10": {"lowest site": {"nearest_neighbours_A": "1 Zr at 1.94", "height_over_the_clean_slab's_outermost_atom_A": 2.03, "most_displaced_atom_of_the_slab": "Zr, by 0.23 Å", "adatom's_Bader_charge_e": -0.64, "adatom's_Hirshfeld_moment_muB": 0.0, "change_in_the_work_function_eV": 0.68, "atoms_around_the_adatom_A": "H 0.00 0.00 0.00; Zr 0.00 0.00 -1.94; N 1.62 -1.62 -2.07; N 1.62 1.63 -2.07; N -1.63 -1.62 -2.07; N -1.63 1.63 -2.07; Zr 3.24 0.00 -2.16; Zr 0.00 -3.24 -2.16; Zr 0.00 3.24 -2.16; Zr -3.24 0.00 -2.16"}, "saddle of the hop": {"energy_over_the_lowest_site_eV": 0.303, "nearest_neighbours_A": "1 Zr at 2.13, 1 Zr at 2.34", "height_over_the_clean_slab's_outermost_atom_A": 1.61, "most_displaced_atom_of_the_slab": "N, by 0.17 Å", "adatom's_Bader_charge_e": -0.63, "adatom's_Hirshfeld_moment_muB": 0.0, "change_in_the_work_function_eV": 0.42, "adatom's_rough_share_of_the_motion_along_the_path": 0.95, "atoms_around_the_adatom_A": "H 0.00 0.00 0.00; Zr 0.00 1.41 -1.60; Zr 0.00 -1.68 -1.63; N 1.71 -0.14 -1.76; N -1.71 -0.14 -1.76; N 1.61 3.09 -1.60; N -1.61 3.09 -1.60; Zr 3.24 1.49 -1.76; Zr -3.24 1.49 -1.76; N 1.61 -3.36 -1.60; N -1.61 -3.36 -1.60; Zr 3.24 -1.77 -1.76; Zr -3.24 -1.77 -1.76; N 0.00 1.48 -3.86"}}, "clean_surface": {"work_function_eV": {"r²SCAN+rVV10": 2.27, "rev-vdW-DF2": 2.72, "RPBE": 2.16}, "top_layer's_d_band_centre_from_the_Fermi_level_eV": {"r²SCAN+rVV10": {"Zr": 1.39}}}, "free_atom": {"moment_muB": {"r²SCAN+rVV10": 1.0, "rev-vdW-DF2": 1.0, "RPBE": 1.0}}, "notes_on_the_results": {"doubts": ["For the lowest site, saddle of the hop and clean slab, the program warned in r²SCAN+rVV10 that some electron density remains in the middle of the vacuum.", "For the lowest site, saddle of the hop and clean slab, the program warned in rev-vdW-DF2 that some electron density remains in the middle of the vacuum.", "For the lowest site, saddle of the hop and clean slab, the program warned in RPBE that some electron density remains in the middle of the vacuum."]}, "run_times": ["r²SCAN+rVV10 relaxation of a clean slab (72 atoms): 314 s on 16 vCPUs (AMD EPYC).", "search for sites and paths on the learned potential PET-MAD-S v1.6.0 (73 atoms): 61 s on 8 vCPUs (Intel Xeon).", "r²SCAN+rVV10 single points that steer the search in the DFT code (73 atoms): 15 s on one H100.", "search for sites and paths on the learned potential PET-MAD-S v1.6.0, corrected to the DFT points so far, 2 runs (73 atoms): 83 to 182 s each on 8 vCPUs (AMD EPYC, Intel Xeon).", "r²SCAN+rVV10 points that settle a minimum, and its search for lower states, in the DFT code (73 atoms): 36 s on one H100.", "r²SCAN+rVV10 points that settle a saddle, and its search for lower states, in the DFT code (73 atoms): 48 s on one H100.", "r²SCAN+rVV10 single point of a clean slab, with the search for lower states, in the DFT code (72 atoms): 300 s on 16 vCPUs (AMD EPYC).", "r²SCAN+rVV10 states of a free atom in the DFT code (1 atoms): 43 s on 8 vCPUs (AMD EPYC).", "r²SCAN+rVV10 single points for the adatom's vibrations in the DFT code, 2 runs (73 atoms): 19 to 20 s each on one H100.", "rev-vdW-DF2 relaxation of a clean slab, 2 runs (72 atoms): 18 to 188 s each on 16 vCPUs (AMD EPYC).", "rev-vdW-DF2 single point of a clean slab, with the search for lower states, in the DFT code (72 atoms): 168 s on 16 vCPUs (AMD EPYC).", "rev-vdW-DF2 states of a free atom in the DFT code (1 atoms): 23 s on 8 vCPUs (AMD EPYC).", "rev-vdW-DF2 points that settle a minimum, and its search for lower states, in the DFT code (73 atoms): 30 s on one H100.", "rev-vdW-DF2 points that settle a saddle, and its search for lower states, in the DFT code (73 atoms): 36 s on one H100.", "RPBE relaxation of a clean slab, 2 runs (72 atoms): 15 to 161 s each on 16 vCPUs (AMD EPYC).", "RPBE single point of a clean slab, with the search for lower states, in the DFT code (72 atoms): 232 s on 16 vCPUs (AMD EPYC).", "RPBE states of a free atom in the DFT code (1 atoms): 10 s on 8 vCPUs (AMD EPYC).", "RPBE points that settle a minimum, and its search for lower states, in the DFT code (73 atoms): 24 s on one H100.", "RPBE points that settle a saddle, and its search for lower states, in the DFT code (73 atoms): 34 s on one H100."]}